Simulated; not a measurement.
{"formula": "UAuSb2", "space_group": "P4/nmm", "property": "plasma frequency and Fermi velocity", "method": {"name": "r²SCAN", "program": "The DFT code and BoltzTraP2 26.3.1", "known_error": "In our tests on 28 metals, its plasma frequencies missed the measured ones by 13% in the median and were mostly too high, most of all in the magnets Fe and FeSn, at 1.7 and 2.6 times the measured."}, "notes": ["BoltzTraP2 interpolated the bands from 782 irreducible k-points. The sums over the Fermi surface are at 300 K, without spin–orbit coupling, averaged over magnetic domains. The plasma frequency is Drude's, unscreened. All electrons are taken to have one mean free path λ, which isn't calculated. Correlations that make electrons heavier are left out.", "In reality an actinide's 5f bands are much changed by spin–orbit coupling and by correlation, which are left out, so these figures are only a rough guide wherever those bands reach the Fermi level.", "These are the figures of the magnetic order that is given, and can change much with that order.", "The remaining notes are on the crystal's structure and ground state.", "A partly filled 5f shell has several states in r²SCAN, and a calculation can end in one that is up to 0.1 eV per atom above the lowest, with another gap and another ranking of the magnetic orders. In our tests, r²SCAN's volumes for metals with moments on uranium ran from 4% too small to 7% too large.", "DFT can miss strong correlation in the 5f bands of uranium, so the real states at the Fermi level may be quite different.", "r²SCAN can give a metal moments that are too large, or that the real one lacks, and can choose the wrong order."], "caution": "The crystal's structure or ground state is in some doubt; see the notes after the results.", "structure": {"origin_choice": 2, "cell": {"a": 4.416, "c": 10.145}, "sites": [["U", "2c", 0.25, 0.25, 0.2567], ["Au", "2a", 0.75, 0.25, 0], ["Sb", "2b", 0.75, 0.25, 0.5], ["Sb", "2c", 0.25, 0.25, 0.8172]], "relaxed_in": "r²SCAN", "starting_structure": "a calculated one from the Materials Project"}, "values": {"plasma_frequency_eV": 3.55, "rms_fermi_velocity_1e5_m_per_s": 6.01, "resistivity_times_mean_free_path_1e-16_ohm_m2": 32.3, "lowest_plasma_frequency_eV": 1.53, "highest_plasma_frequency_eV": 4.21, "resistivity_times_mean_free_path_along_best_axis_1e-16_ohm_m2": 25.5, "resistivity_times_mean_free_path_along_worst_axis_1e-16_ohm_m2": 68.5, "spin_polarisation_of_current_percent": -65}, "ground_state": {"method": "r²SCAN", "program": "dft", "energy_above_hull_meV_per_atom": 0, "magnetic_order": "ferromagnetic", "kind_of_order_is_decided_in_this_method": false}, "notes_on_the_results": {"notes": ["The plasma frequency is 4.21 eV in the ab plane and 1.53 along c, with a root mean square of 3.55.", "The resistivity times λ is 25.5 × 10⁻¹⁶ Ω m² in the ab plane and 68.5 along c, with a harmonic mean of 32.3.", "The mean plasma frequency is 1.48 eV for the majority spin and 3.22 eV for the minority spin, which add in squares. In these sums the two spins have 0.27 and 0.06 states per eV and atom, with root-mean-square velocities of 2.78 and 12.8 × 10⁵ m/s. With one relaxation time, the current's spin polarisation is 65%, in favour of the minority spin.", "The remaining notes are on the crystal's structure and ground state.", "One compound that might be among its lowest competing phases, UAu₆ (structure by analogy, space group C2/c, with 14 atoms in its primitive cell), went uncalculated, so the energy above the hull may be too low.", "The ground state's moments on uranium are the spins alone, without the orbital moments that spin–orbit coupling brings. The real moments on uranium, and their order, may be quite different, and in many such metals they vanish.", "The magnetic order is undecided, since an order that lay near or below parallel spins in rougher runs has no final run on this structure.", "A distortion to a lower symmetry strains the crystal by up to 1.3% and shifts atoms by up to 0.07 Å, which is averaged out in the structure that is given.", "Spin–orbit coupling takes the ground state's density of states at the Fermi level from 0.34 to 0.50 per eV per atom."]}, "run_times": {"this_property": ["r²SCAN single point with band energies, 6 runs (8 atoms, 486 k-points, spin-polarised): from 3.0 min (bands at 305 k-points) to 3.7 min (bands at 391 k-points) on 16 vCPUs (AMD EPYC), summing to 20 min.", "BoltzTraP2, band interpolation and Boltzmann transport, 3 runs (8 atoms, 12 bands): from 11 s (113 irreducible k-points) to 14 s (782 irreducible k-points) on 4 vCPUs (Intel Xeon), summing to 37 s.", "Together these used 5.4 vCPU-hours."]}}